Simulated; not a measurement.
{"formula": "Tl2TiI4Br2", "space_group": "C2/m", "property": "spin–orbit splittings at the band edges", "method": {"name": "r²SCAN with spin–orbit coupling", "program": "dft", "known_error": "In our tests on 11 semiconductors with no atom heavier than tellurium, r²SCAN's split-off energies were typically 5% under the measured ones (in Carrier and Wei, arXiv:cond-mat/0403409), while its gaps are usually too narrow, and its spin splittings have had only one test against measurement (Sakano et al., arXiv:1205.3005)."}, "notes": ["The bands, and so the gap, were made self-consistent with spin–orbit coupling, with no atom moved.", "The crystal has an inversion, which with time reversal keeps every level twofold, so no band's spins are split.", "Coordinates of k are in the reciprocal axes of the conventional cell."], "caution": "The crystal's structure or ground state is in some doubt; see the notes after the results.", "values": {"r²SCAN_gap_without_the_coupling_eV": 1.03, "r²SCAN_gap_with_the_coupling_eV": 0.93, "valence_top_at": "near k = (0.31, 0, 0.02)", "conduction_bottom_at": "Γ", "valence_spin_splitting_meV": 0, "valence_spin_splitting_coefficient_α_eV_Å": 0, "conduction_spin_splitting_meV": 0, "conduction_spin_splitting_coefficient_α_eV_Å": 0}, "structure": {"cell": {"a": 12.773, "b": 7.875, "c": 7.975, "beta": 129.32}, "sites": [["Tl", "4i", 0.2481, 0, 0.7711], ["Ti", "2a", 0, 0, 0], ["I", "8j", 0.0349, 0.2468, 0.2779], ["Br", "4i", 0.2456, 0, 0.1931]], "relaxed_in": "r²SCAN+rVV10", "starting_structure": "a calculated one from the Alexandria database"}, "ground_state": {"method": "r²SCAN+rVV10", "program": "dft", "energy_above_hull_meV_per_atom": 7, "magnetic_order": "none"}, "notes_on_the_results": {"notes": ["Without the coupling, the conduction edge at Γ has three levels within 212 meV. With it, the second pair of levels there lies 199 meV higher than the first, and the third 226 meV higher. The closest fit to one threefold level has a split-off energy of 42 meV. That doesn't count as a value, since unrelated levels can fit so small an energy by chance.", "Without the coupling, the valence edge isn't a threefold level that lies clear of the other bands, so it gets no split-off energy.", "The remaining notes are on the crystal's structure and ground state.", "At its size, the gap in r²SCAN+rVV10 is typically 20 to 40% too narrow, by our tests, and can be under half the real one."]}, "run_times": {"this_property": ["r²SCAN single point, 2 runs (9 atoms): 9 s (3×3×3 k-mesh) and 26 s (5×5×5 k-mesh) on 4 vCPUs (Intel Xeon).", "r²SCAN single point with band energies (9 atoms, 3×3×3 k-mesh, bands at 78 k-points): 7 s on 16 vCPUs (Intel Xeon).", "r²SCAN single point with band energies (9 atoms, 3×3×3 k-mesh, bands at 15 k-points): 15 s on 4 vCPUs (Intel Xeon).", "r²SCAN+SOC single point with band energies (9 atoms, 3×3×3 k-mesh, with a search for the band edges over many further k-points): 9 s on 16 vCPUs (Intel Xeon).", "Together these used 7.6 vCPU-minutes."]}}